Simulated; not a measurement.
{"formula": "NaMoF6", "space_group": "C2/m", "property": "dielectric response", "method": {"name": "r²SCAN+U (U = 2.7 eV on Mo) finite displacements for the vibrations and the Born charges, by forces and Berry phases, and HSE06 perturbation theory for the electronic permittivity, at 0 K, in its magnetic order", "program": "dft", "known_error": "In our tests of this method on magnetic insulators in which HSE06 gave a value, most of them with a U, the electronic permittivity was typically 5% from the measured one (12 crystals, whose mean errors reached 10%), and the static one typically 7% (15, many measured at room temperature, whose mean errors reached 21%), but no tested crystal had a moment on a 4d or 5d metal."}, "notes": ["Perturbation theory here doesn't take r²SCAN with spin, so the electronic permittivity is HSE06's, on the same structure.", "The indices and the reflectance, at normal incidence, hold well below the gap and above the vibrations, and the polarisability is by Clausius and Mossotti's relation. A single permittivity is a mean over directions, and the single index and the reflectance follow from the mean electronic permittivity. The principal indices are listed lowest first, and the birefringence is their spread.", "Tensors have x along a and y in the plane of a and b, and a Born tensor is that of the atom at its site's listed position, with a row for each direction of the field. An element's sites are numbered in the structure's order.", "The listed frequencies are harmonic, at Γ and transverse, with each degenerate set given once, and a negative one is imaginary. Stability away from Γ wasn't calculated.", "The remaining notes are on the crystal's structure and ground state.", "The gap in r²SCAN+U may be too narrow, but a U on Mo or W can also open a gap in a crystal that is really a metal.", "r²SCAN+U can choose the wrong magnetic order, or give one to a crystal that really has none.", "A U can give moments to a compound with one d electron that really has none, as it does the metal SrVO₃, and VO₂, whose ions really pair.", "With a U, an order of the d orbitals can distort a crystal far more than it really does."], "caution": "Some of these results are doubtful; see the notes after them.", "structure": {"cell": {"a": 9.71, "b": 5.978, "c": 5.562, "beta": 124.71}, "sites": [["Na", "2a", 0, 0, 0], ["Mo", "2d", 0, 0.5, 0.5], ["F", "4i", 0.2729, 0, 0.1674], ["F", "8j", 0.0498, 0.2724, 0.3276]], "relaxed_in": "r²SCAN+U (U = 2.7 eV on Mo)", "starting_structure": "a calculated one from the Materials Project"}, "values": {"static_permittivity": 4.2, "electronic_permittivity": 1.95, "ionic_permittivity": 2.26, "refractive_index": 1.4, "principal_refractive_indices": [1.391, 1.398, 1.398], "birefringence": 0.007, "reflectance_below_the_gap": 0.027, "electronic_polarisability_Å3_per_formula_unit": 7.61, "static_permittivity_tensor": [[4.25, 0, -0.54], [0, 4.3, 0], [-0.54, 0, 4.06]], "electronic_permittivity_tensor": [[1.94, 0, 0.01], [0, 1.95, 0], [0.01, 0, 1.95]], "born_charges_e": [{"site": "Na", "mean": 1.26, "tensor": [[1.24, 0, -0.12], [0, 1.3, 0], [0.14, 0, 1.23]]}, {"site": "Mo", "mean": 4.65, "tensor": [[4.62, 0, 0.02], [0, 4.74, 0], [-0.14, 0, 4.59]]}, {"site": "F1", "mean": -0.99, "tensor": [[-1.07, 0, -0.69], [0, -0.55, 0], [-0.72, 0, -1.33]]}, {"site": "F2", "mean": -0.98, "tensor": [[-0.93, 0.56, 0.37], [0.55, -1.23, -0.45], [0.36, -0.46, -0.79]]}], "infrared_active_frequencies_cm-1": [117, 125, 160, 192, 202, 203, 253, 265, 283, 604, 614, 638], "permittivity_that_each_adds": [0.15, 0.49, 0.12, 0.27, 0.32, 0.21, 0.01, 0.07, 0.04, 0.2, 0.2, 0.19], "other_optical_frequencies_cm-1": [-10, 63, 89, 155, 252, 277, 376, 570, 684], "highest_polar_longitudinal_frequency_cm-1": 729}, "ground_state": {"method": "r²SCAN+U", "program": "dft", "energy_above_hull_meV_per_atom": 0, "magnetic_order": "ferromagnetic", "kind_of_order_is_decided_in_this_method": false}, "notes_on_the_results": {"notes": ["Of the 2.26 that the ions add to the mean permittivity, 0.49 comes from the vibration at 125 cm⁻¹ (kinetic energy 87% F), 0.32 from that at 202 cm⁻¹ (51% F and 48% Na) and 0.27 from that at 192 cm⁻¹ (74% Na and 23% F).", "The lowest optical vibration's kinetic energy is 100% F, and the highest one's 100% F.", "The lowest frequency is too near zero to tell whether the crystal would distort, since for such a vibration a real one under 29 cm⁻¹ can't be told from an imaginary one.", "By site, the lowest vibration's kinetic energy is 99% F2.", "The structure's symmetry forbids piezoelectricity.", "For comparison, the crystal was relaxed again and calculated wholly in PBEsol, with a U of 4.38 eV on Mo. Its volume there is 9.5% larger. Its gap on the k-mesh is then 1.60 eV. That gives a mean electronic permittivity of 1.94 and a static one of 4.24, with the lowest vibration at 21 cm⁻¹. That relaxation, and any run in PBEsol with phonons or Berry phases, count in this record's times, but not in its values.", "The remaining notes are on the crystal's structure and ground state.", "The crystal's relaxation moved far from the starting structure.", "The crystal's relaxation began in space group Fm-3m with 8 atoms in the primitive cell, and didn't keep that symmetry.", "The magnetic order is undecided, since the lowest states are too close to rank with confidence."]}, "run_times": {"this_property": ["r²SCAN+U finite-difference Γ-point phonons with their ground state (8 atoms, 5×5×5 k-mesh, spin-polarised): 71 s on 16 vCPUs (AMD EPYC).", "r²SCAN+U single point with Berry-phase polarisation, 5 runs (8 atoms, 150 k-points, spin-polarised): 16 to 31 s each on 4 vCPUs (AMD EPYC), summing to 2.1 min.", "r²SCAN+U single point with Berry-phase polarisation, 10 runs (8 atoms, 150 k-points, spin-polarised): 11 to 22 s each on 16 vCPUs (AMD EPYC), summing to 2.5 min.", "HSE06 single point (8 atoms, 36 k-points, spin-polarised): 43 s on 16 vCPUs (AMD EPYC).", "HSE06 DFPT permittivity and Born charges with their ground state (8 atoms, 36 k-points, further k-points of its own for the field's response, spin-polarised): 2.3 min on 16 vCPUs (AMD EPYC).", "PBEsol+U single point, 5 runs (8 atoms, spin-polarised): from 6 s (45 k-points, light settings) to 20 s (288 k-points) on 4 vCPUs (AMD EPYC), summing to 47 s.", "PBEsol+U search for the lowest filling of the orbitals, 2 runs (8 atoms, spin-polarised, light settings): 4 s (16 k-points) and 44 s (3×3×3 k-mesh) on 4 vCPUs (AMD EPYC).", "PBEsol+U relaxation (8 atoms, 4×4×4 k-mesh, spin-polarised, 11 steps): 31 s on 4 vCPUs (AMD EPYC).", "PBEsol+U single point with band energies (8 atoms, 288 k-points, bands at 134 k-points, spin-polarised): 11 s on 16 vCPUs (AMD EPYC).", "PBEsol+U single point with band energies, 2 runs (8 atoms, 288 k-points, spin-polarised): 17 s (bands at 28 k-points) and 17 s (bands at 11 k-points) on 4 vCPUs (AMD EPYC).", "PBEsol+U DFPT Γ-point phonons, permittivity and Born charges with their ground state (8 atoms, 105 k-points, further k-points of its own for the field's response, spin-polarised): 1.9 min on 16 vCPUs (AMD EPYC).", "Together these used 2.7 vCPU-hours."]}}